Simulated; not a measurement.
{"formula": "V6O11", "space_group": "Cmcm", "property": "plasma frequency and Fermi velocity", "method": {"name": "r²SCAN+U (U = 1 eV on V)", "program": "The DFT code and BoltzTraP2 26.3.1", "known_error": "In our tests on 28 metals, its plasma frequencies missed the measured ones by 13% in the median and were mostly too high, most of all in the magnets Fe and FeSn, at 1.7 and 2.6 times the measured."}, "notes": ["BoltzTraP2 interpolated the bands from 260 irreducible k-points. The sums over the Fermi surface are at 300 K, without spin–orbit coupling. The plasma frequency is Drude's, unscreened. All electrons are taken to have one mean free path λ, which isn't calculated. Correlations that make electrons heavier are left out.", "These figures depend on the U, and this method can leave a real Mott insulator metallic.", "These are the figures of the magnetic order that is given, and can change much with that order.", "The remaining notes are on the crystal's structure and ground state.", "r²SCAN+U can choose the wrong magnetic order, or give one to a crystal that really has none."], "caution": "Some of these results are doubtful; see the notes after them.", "structure": {"cell": {"a": 5.66, "b": 10.011, "c": 13.162}, "sites": [["V", "4a", 0, 0, 0], ["V", "4c", 0, 0.1694, 0.25], ["V", "8d", 0.25, 0.25, 0], ["V", "8f", 0, 0.5009, 0.1488], ["O", "4c", 0, 0.3396, 0.25], ["O", "8f", 0, 0.1647, 0.0867], ["O", "8f", 0, 0.3264, 0.5762], ["O", "8g", 0.2278, 0.5712, 0.25], ["O", "16h", 0.246, 0.0847, 0.5748]], "relaxed_in": "r²SCAN+U (U = 1 eV on V)", "starting_structure": "a calculated one from the Alexandria database"}, "values": {"plasma_frequency_eV": 0.19, "rms_fermi_velocity_1e5_m_per_s": 1.03, "resistivity_times_mean_free_path_1e-16_ohm_m2": null, "lowest_plasma_frequency_eV": 0.12, "highest_plasma_frequency_eV": 0.26, "resistivity_times_mean_free_path_along_best_axis_1e-16_ohm_m2": 838, "resistivity_times_mean_free_path_along_worst_axis_1e-16_ohm_m2": null, "spin_polarisation_of_current_percent": 100}, "ground_state": {"method": "r²SCAN+U", "program": "dft", "energy_above_hull_meV_per_atom": 54, "magnetic_order": "ferromagnetic"}, "notes_on_the_results": {"notes": ["The plasma frequency is 0.26 eV along b, 0.16 along a and 0.12 along c, with a root mean square of 0.19.", "The resistivity times λ is 838 × 10⁻¹⁶ Ω m² along b, 1800 along a and 3500 along c, with a harmonic mean of 1500. A product of over 999 isn't given as a value, since it is only rough, and the k-mesh's noise can make it far too low.", "The mean plasma frequency is 0.19 eV for the majority spin and 0.00 eV for the minority spin, which add in squares. In these sums the two spins have 0.01 and 0.00 states per eV and atom. With one relaxation time, the current's spin polarisation is 100%, in favour of the majority spin.", "A plasma frequency under 0.2 eV may be mostly the k-mesh's noise.", "In this method it has few carriers, whose number rests on a slight overlap of the bands, so these figures are only rough.", "The remaining notes are on the crystal's structure and ground state.", "Another structure of this formula, one from the Materials Project in space group P-1, lies 52 meV per atom below the crystal.", "The crystal comes out as a metal with its U, which suits insulators: a U favours moments, and an order of charges or orbitals that would open a gap can be missed."]}, "run_times": {"this_property": ["r²SCAN+U single point with band energies, 5 runs (34 atoms, 240 k-points, spin-polarised): from 65 s (bands at 42 k-points) to 3.0 min (bands at 320 k-points) on 16 vCPUs (AMD EPYC), summing to 11 min.", "BoltzTraP2, band interpolation and Boltzmann transport, 3 runs (34 atoms, 12 bands): from 3 s (42 irreducible k-points) to 3 s (260 irreducible k-points) on 4 vCPUs, summing to 9 s.", "Together these used 3.1 vCPU-hours."]}}